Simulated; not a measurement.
{"property": "capture of carriers at a defect's level", "host": "monoclinic HfO₂", "formula": "HfO2", "space_group": "P2_1/c", "defect": "Al on a site of Hf next to Sn on a site of Hf", "symbol": "Al_Hf–Sn_Hf", "level": "(0/-1)", "series": ["Capture at the levels of Al_Hf–Sn_Hf in monoclinic HfO₂", "Capture at the (0/-1) level of Al_Hf in monoclinic HfO₂, alone and with a neighbouring defect", "Capture at the (0/-1) level of Sn_Hf in monoclinic HfO₂, alone and with a neighbouring defect"], "method": "Every value is calculated by DFT, and not measured, in our plane-wave PAW DFT code. Each is under its method's name: the screened hybrid HSE06; DD-r²SCAN, which is r²SCAN with a share of 1/ε∞ = 0.22 of unscreened exact exchange; the middle-range hybrid HISS; or plain r²SCAN, whose gap is too narrow. The cell has 144 sites, on r²SCAN's lattice, with one mean-value k-point and smooth cutoffs centred on 510 eV (HSE06 and HISS) and 540 eV (DD-r²SCAN and r²SCAN). Each charge's start came from a search of many sites, shapes and spins in r²SCAN and HSE06, on an earlier build. HSE06 relaxed those starts. To find two states that a downhill path joins, one charge's structure is then given the other charge and relaxed. Each method relaxed both states at those spins, and followed each along the line through the minima, with closed shells kept unpolarised. Lower electronic states were searched for at both minima's structures, and not at the other points. The points take a looser SCF tolerance than the default, which moved a test's energy by under 0.2 meV. Where the carrier leaves its orbital on the defect, the difference of the two curves is extended as a straight line. Levels have Kumagai and Oba's correction (Phys. Rev. B 89, 195205), and count from that method's own band edges. The ions beyond the cell are added, as a second vibration that a point charge displaces, to the relaxation energies, Huang–Rhys factors, light, barriers and cross-sections. Cross-sections follow Alkauskas, Yan and Van de Walle (Phys. Rev. B 90, 075202), on each method's anharmonic curves. All take HSE06's electron–phonon coupling with the bands within 26 meV of the edge, uncorrected for the cell's charge, and a point charge's Sommerfeld factor at HSE06's harmonic mean mass. That analysis is by our own code. There is no spin–orbit coupling, dispersion term, vibrational entropy or narrowing of the gap by vibrations.", "lab_check": {"result": "This kind missed most of the marks that were set before it was compared with measurements. Only its levels passed. The figures are HSE06's, mostly for Si, Ge and GaN, and no gate oxide or silicon nitride was checked.", "levels": "Passed in HSE06 and DD-r²SCAN, and missed in the other two. 55 of 57 were found, and missed by 0.13 eV on average (10% of the gap), and by up to 0.67. DD-r²SCAN's missed by 0.13, HISS's by 0.18 and r²SCAN's by 0.28. Differences within a host missed by 0.14 eV, which is 90% of their mean size, though those over 0.2 eV had the right sign in 93% of pairs. The only three in oxides (Ga₂O₃ and ZnO) were all about 0.4 eV too shallow (34 to 71% of their depth). HSE06's gaps of GaN and AlN are 8% too narrow, and the other hybrids' 5 to 16% too wide. Oxides' gaps may be further off.", "relaxation_energies": "Missed. 20 were too large by 0.17 eV on average (53% of the measured mean), as an offset and not a factor, and the other hybrids' were larger still. In GaN about 0.07 eV of that comes from how the measured ones are defined. Changes within a host were good to 28%, and those over 0.1 eV had the right sign in 96% of pairs. Ten phonon energies were 37% too low, largely as they leave out the ions beyond the cell.", "light": "Missed. All 16 energies were too low, by 0.45 eV on average (17%; DD-r²SCAN's missed by 12% and HISS's by 11%) and by up to 1.3 in ZnO, though changes over 0.2 eV within a host all had the right sign. Ten widths in GaN were within 11% on average, but their order was unreliable.", "cross_sections": "Missed badly. 30 of 44 got a value. The 16 that release under three times their relaxation energy were off by a median factor of 10, and by up to 10⁵. The other 14 were off by a median factor of about 6,000, and by up to 10¹⁰ or more, nearly all too low, as were all 7 at attractive centres.", "barriers": "Missed. The cross-sections' own had a value for only 11, which missed by 0.02 eV on average, or as much as their size. Of the 16 classical barriers on the curves, 8 were under 0.1 eV, and the rest were 0.12 to 2.3 eV. So a high barrier or a small cross-section here doesn't show that the real capture is slow."}, "known_error": "A random sample, of 69 levels of 25 defects, was repeated in HSE06 in a cell about twice as large, at one k-point. In gaps over 2 eV the levels moved by 0.3% of the gap on average, the relaxation energies by 1.5% of their mean and the barriers by 5% of theirs. In narrower gaps those were 1.3%, 7% and 27%, the last mostly in a few cases. Cross-sections typically moved under twofold, but at worst by over 10⁵ (in Ge). By the later, fuller set of those repeats, about one in nine distances between the minima, and one in seven Huang–Rhys factors, moved by 10% or more. Searching 26 crossings in all coordinates changed their barriers by about 20% of their mean, and lowered 5 by over 0.1 eV. In a small cell, VASP's HSE06 repeated 172 sums of the two relaxation energies to 0.3% of their mean in the wider gaps, and to 0.5% in the narrower. In one more it ended in another electronic state, and was 55% higher. A barrier that rests on an extended curve is rough. Searching 61 defects again, with three times the random moves, found a lower state at 7 of their 183 stable charges (4%).", "definitions": "Q is the mass-weighted distance along the straight line from the higher charge's minimum (x = 0) to the lower's (x = 1). A charge's relaxation energy is its energy at the other's structure above its own minimum. Its phonon energy is from the cell's curvature along Q about that minimum, and its Huang–Rhys factor counts the phonons in its relaxation. A barrier on the curves is the least classical energy at which the two states meet, with the carrier at its band's edge. Tunnelling or a crossing off the line can make a real activation energy far lower, and a repulsive centre's field adds to it. Marcus's is (released − λ)²/4λ, for the mean relaxation energy λ, where the two are within twofold. A capture is inverted if it releases more than the final charge's relaxation energy. Light's energies are vertical ones, between the level and that band's edge. They're given where they lie in the gap and both charges keep the carrier on the defect, and don't show that it glows. A width is at half height, for a Gaussian. It takes one vibration along the line for all those in the cell, and so is narrower than they would give wherever soft and stiff ones both take part. A cross-section is for direct capture by many phonons alone, into one final structure, and is the coefficient over √(3kT/m), with the density-of-states mass. It leaves out capture through excited or hydrogen-like states, other vibrations, Auger capture and light, so a real one can be far larger. The carrier is taken to be in its band, though many oxides trap holes by themselves. A host's atom between the sites, with an empty site beside it, has sometimes just swung aside by about 1 Å, with its bonds whole. A small v is a vacancy.", "notes_with_values_in_HSE06_unless_they_name_another_method": ["In this host HSE06 traps a hole with no defect, about 0.11 eV from its band's edge. So a defect binds one only by as much as its level is deeper than that.", "Some of these results are doubtful; see the notes after them."], "band_gap_eV": {"HSE06": 5.72, "DD-r²SCAN": 6.58, "HISS": 6.58, "r²SCAN": 4.59}, "level_above_valence_band_eV": {"HSE06": 0.86, "DD-r²SCAN": 1.38, "HISS": 1.45, "r²SCAN": 0.2}, "distance_between_the_minima_u½Å": {"HSE06": 3.15, "DD-r²SCAN": 3.27, "HISS": 3.36, "r²SCAN": 2.27}, "longest_move_of_an_atom_Å": {"HSE06": 0.23, "DD-r²SCAN": 0.24, "HISS": 0.26, "r²SCAN": 0.15}, "part_of_each_relaxation_energy_from_ions_beyond_the_cell_eV": 0.28, "states": [{"charge": 0, "net_spin_μB": 1, "structure_in_HSE06": "One Al lies 0.38 Å from a 7-fold site of Hf, with 6 O at 1.85 to 2.10 Å. One Sn lies on a 7-fold site of Hf, with 7 O at 2.03 to 2.36 Å. Those two atoms are 3.82 Å apart.", "relaxation_is_a_rough_one_from_an_extended_curve_in": "HSE06, DD-r²SCAN and r²SCAN", "relaxation_energy_eV": {"HSE06": 1.1, "DD-r²SCAN": 1.36, "HISS": 1.52, "r²SCAN": 0.71}, "phonon_energy_meV": {"HSE06": 30, "DD-r²SCAN": 31, "HISS": 32, "r²SCAN": 21}, "Huang_Rhys_factor": {"HSE06": 31.0, "DD-r²SCAN": 38.0, "HISS": 43.0, "r²SCAN": 24.0}}, {"charge": -1, "net_spin_μB": 0, "structure_in_HSE06": "One Al lies on a 7-fold site of Hf, with 6 O at 1.85 to 2.14 Å. One Sn lies on a 7-fold site of Hf, with 7 O at 2.02 to 2.48 Å. Those two atoms are 3.52 Å apart.", "relaxation_energy_eV": {"HSE06": 1.41, "DD-r²SCAN": 1.5, "HISS": 1.59, "r²SCAN": 0.94}, "phonon_energy_meV": {"HSE06": 32, "DD-r²SCAN": 32, "HISS": 33, "r²SCAN": 34}, "Huang_Rhys_factor": {"HSE06": 38.0, "DD-r²SCAN": 41.0, "HISS": 43.0, "r²SCAN": 23.0}}], "electron_capture": {"reaction": "Al_Hf–Sn_Hf(0) + e⁻ → Al_Hf–Sn_Hf(-1)", "centre": "neutral", "energy_released_eV": {"HSE06": 4.86, "DD-r²SCAN": 5.2, "HISS": 5.13, "r²SCAN": 4.39}, "barrier_on_the_curves_eV": {"HSE06": "over 2.5", "DD-r²SCAN": "over 2.5", "HISS": "over 2.5", "r²SCAN": "over 2.5"}, "Marcus's_barrier_eV": {"HSE06": "over 2.5", "DD-r²SCAN": 2.5, "HISS": 2.05, "r²SCAN": "over 2.5"}, "emitted_light_eV": {"HSE06": 3.44, "DD-r²SCAN": 3.71, "HISS": 3.54, "r²SCAN": 3.45}, "its_width_at_0_K_eV": {"HSE06": 0.56, "DD-r²SCAN": 0.57, "HISS": 0.58, "r²SCAN": 0.55}, "doubts_on_the_cross_section": "In HSE06 the capture releases over three times its relaxation energy, where one vibration gives far too little, and other routes usually take over. The coupling along the line is very weak, as it is where symmetry forbids it, so other vibrations, or a band just past the edge, may carry the capture.", "direct_multiphonon_cross_section_at_300_K_cm²": {"HSE06": "under 1e-24", "DD-r²SCAN": "under 1e-24", "HISS": "under 1e-24", "r²SCAN": "under 1e-24"}, "in_HSE06": {"coupling_eV_per_u½Å": 0.0034, "coupling_taken_at": "Al_Hf–Sn_Hf(0)", "Sommerfeld_factor_at_300_K": 1.0}}, "hole_capture": {"reaction": "Al_Hf–Sn_Hf(-1) + h⁺ → Al_Hf–Sn_Hf(0)", "centre": "attractive", "energy_released_eV": {"HSE06": 0.86, "DD-r²SCAN": 1.38, "HISS": 1.45, "r²SCAN": 0.2}, "barrier_rests_on_an_extended_curve_in": "HSE06, DD-r²SCAN, HISS and r²SCAN", "barrier_on_the_curves_eV": {"HSE06": 0.02, "DD-r²SCAN": 0.0, "HISS": 0.0}, "Marcus's_barrier_eV": {"HSE06": 0.03, "DD-r²SCAN": 0.0, "HISS": 0.0, "r²SCAN": 0.12}, "absorbed_light_that_frees_the_carrier_eV": {"HSE06": 2.28, "DD-r²SCAN": 2.87, "HISS": 3.04, "r²SCAN": 1.13}, "doubts_on_the_cross_section": "A value over 1.4e-14 cm² passes what s-wave scattering allows at 300 K, so it only shows that the capture is very fast.", "direct_multiphonon_cross_section_at_300_K_cm²": {"HSE06": 7.2e-13, "DD-r²SCAN": 1.2e-12, "HISS": 1e-12, "r²SCAN": 1.9e-14}, "its_range_among_the_hybrids_in_decades": 0.2, "in_HSE06": {"coupling_eV_per_u½Å": 0.047, "coupling_taken_at": "Al_Hf–Sn_Hf(0)", "Sommerfeld_factor_at_300_K": 15.0, "coefficient_at_300_K_cm³_per_s": 4.8e-06, "cross_section_cm²": {"150 K": 1.5e-12, "450 K": 4.6e-13}, "its_activation_energy_near_300_K_eV": -0.03}}, "agreement_between_methods": {"the_level_lies": {"in the gap's lower half": "HSE06, DD-r²SCAN, HISS and r²SCAN"}, "the_lower_barrier_on_the_curves_is": {"the hole's": "HSE06, DD-r²SCAN, HISS and r²SCAN"}, "the_electron's_capture_is": {"inverted": "HSE06, DD-r²SCAN, HISS and r²SCAN"}, "the_hole's_capture_is": {"not inverted": "HSE06, HISS and r²SCAN", "inverted": "DD-r²SCAN"}, "range_of_λ_among_the_hybrids_as_percent_of_its_mean": 21}, "atoms_in_HSE06": {"orbital_that_takes_the_carrier": "By Löwdin's projections at x = 0.5 and one k-point, which can make like atoms differ, it has 68% on O10 (mostly p) and 5% on O1 (mostly p), and 2% on the half of the atoms that is furthest from the defect.", "bonds_and_near_distances_that_change_most_Å_from_0_to_-1": ["O2–Al1 1.923 → 2.139", "Hf1–O10 2.280 → 2.099", "O10–Sn1 2.280 → 2.103", "O10–Al1 2.104 → 1.940", "O12–Sn1 2.358 → 2.482", "Hf1–O13 2.098 → 2.206"], "columns": "atom | place at x = 0, in Å from the defect's middle | move to x = 1, in Å | moments at x = 0 and 1, in μB | Bader charges likewise", "nearest_atoms": ["Al1 | 0.19 -1.23 -1.45 | -0.12 0.17 0.10 | 0.01 0.00 | 2.59 2.59", "Sn1 | -0.19 1.23 1.45 | -0.03 -0.05 -0.11 | 0.01 0.00 | 2.62 2.61", "O1 | -1.45 -2.08 -1.48 | -0.02 0.00 -0.01 | 0.03 0.00 | -1.45 -1.46", "O2 | 1.25 -2.52 -2.40 | 0.00 0.00 0.01 | 0.00 0.00 | -1.48 -1.45", "O3 | -0.52 -0.37 -3.03 | -0.01 0.00 -0.02 | 0.03 0.00 | -1.43 -1.44", "O4 | 0.87 -2.26 0.12 | -0.02 0.01 0.03 | 0.00 0.00 | -1.48 -1.48", "O5 | 1.44 0.28 0.69 | 0.05 -0.01 0.01 | 0.00 0.00 | -1.34 -1.35", "O6 | 1.68 0.02 -2.02 | 0.00 0.03 -0.01 | 0.01 0.00 | -1.48 -1.48", "O7 | -1.91 2.24 1.08 | -0.01 0.01 0.03 | 0.00 0.00 | -1.34 -1.35", "O8 | -1.36 -0.29 2.13 | 0.00 0.00 0.06 | 0.03 0.00 | -1.33 -1.35", "O9 | 0.45 2.62 2.84 | 0.00 -0.05 -0.03 | 0.00 0.00 | -1.38 -1.38", "O10 | -0.89 0.32 -0.52 | 0.02 0.09 0.02 | 0.82 0.00 | -0.86 -1.46", "O11 | 0.84 2.75 0.23 | 0.02 0.02 -0.01 | 0.01 0.00 | -1.39 -1.39", "O12 | 0.94 0.10 3.19 | 0.03 -0.05 0.03 | 0.00 0.00 | -1.39 -1.39", "Hf1 | -2.74 1.63 -0.77 | 0.14 -0.07 0.00 | 0.01 0.00 | 2.76 2.77", "O13 | -4.22 2.73 0.23 | 0.02 -0.02 0.00 | 0.00 0.00 | -1.40 -1.41"]}, "curves_in_HSE06": {"columns": "x | Q in u½Å | the cell's energy in eV above its own minimum, of Al_Hf–Sn_Hf(0) | of Al_Hf–Sn_Hf(-1). Brackets mark a point that the curve leaves out, as one charge's electrons are changing their state there or before it, and a dash one that wasn't obtained.", "points": ["-1.47 | -4.63 | 2.627 | 6.628", "-1.10 | -3.47 | 1.417 | 4.782", "-0.74 | -2.32 | 0.612 | 3.283", "-0.37 | -1.18 | 0.152 | 2.081", "0.00 | 0.00 | 0.000 | 1.129", "0.25 | 0.79 | 0.064 | 0.648", "0.50 | 1.57 | 0.243 | 0.295", "0.75 | 2.36 | 0.492 | 0.076", "1.00 | 3.15 | (0.669) | 0.000", "1.34 | 4.22 | (0.851) | 0.153", "1.67 | 5.26 | (1.300) | 0.618", "1.99 | 6.28 | – | 1.421", "2.32 | 7.29 | – | 2.625"]}, "host_crystal": {"primitive_cell_Å": ["5.1136 0.0000 -0.0068", "0.0000 5.1816 0.0000", "-0.8647 0.0000 5.2237"], "supercell_matrix": [[-1, 2, -1], [1, 2, 1], [2, -1, -1]], "nearest_image_Å": 12.4, "means_over_directions_in_r²SCAN": {"optical_permittivity": 4.55, "static_permittivity": 17.6, "mean_longitudinal_optical_phonon_meV": 83}, "masses_of_one_band_and_valley_in_HSE06": {"electron": {"density_of_states": 1.6, "harmonic_mean": 1.3}, "hole": {"density_of_states": 3.1, "harmonic_mean": 2.7}}}, "notes_on_the_results": {"notes_with_values_in_HSE06_unless_they_name_another_method": ["The search for starts, in HSE06 or r²SCAN, met a state well under its own lowest Al_Hf–Sn_Hf(0), at this charge or another, in which the host had rearranged further or another defect had formed. That state wasn't taken as a start.", "This Al_Hf–Sn_Hf(-1) lies 0.03 eV above the lowest that was found at that charge. The level between the two charges' lowest states is at 0.84 eV from the valence band's edge.", "In HISS the carrier changes its orbital on the defect between the minima. The curves keep to one orbital, so barriers beyond that change are less sure."]}, "run_times": ["HSE06 relaxation and search for lower electronic states in our DFT code, 3 runs (144 atoms): 28 to 42 s each on one H100.", "HSE06 in our DFT code: both charges' relaxations, the points of both curves, and the searches for lower electronic states (144 atoms): 279 s on one H100.", "HSE06 relaxation of the perfect supercell, and band edges in the primitive cell, in our DFT code (144 atoms): 19 s on one H200.", "HSE06 electron–phonon couplings with the band edges in our DFT code (144 atoms): 181 s on one H100.", "DD-r²SCAN in our DFT code: both charges' relaxations, the points of both curves, and the searches for lower electronic states (144 atoms): 321 s on one H100.", "DD-r²SCAN relaxation of the perfect supercell, and band edges in the primitive cell, in our DFT code (144 atoms): 17 s on one H200.", "HISS in our DFT code: both charges' relaxations, the points of both curves, and the searches for lower electronic states (144 atoms): 336 s on one H100.", "HISS relaxation of the perfect supercell, and band edges in the primitive cell, in our DFT code (144 atoms): 49 s on one H200.", "r²SCAN in our DFT code: both charges' relaxations, the points of both curves, and the searches for lower electronic states (144 atoms): 1,415 s on 32 vCPUs (AMD EPYC 9755).", "r²SCAN relaxation of the perfect supercell, and band edges in the primitive cell, in our DFT code (144 atoms): 20 s on 32 vCPUs (AMD EPYC)."]}